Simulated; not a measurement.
{"formula": "RhTiF6", "space_group": "P-1", "property": "band gap and magnetic moments under pressure", "method": {"name": "r²SCAN+U (U = 1.4 eV on Ti), from cells of slightly less and more volume with the shape and atoms relaxed, at 0 K", "program": "dft", "known_error": "In our tests of r²SCAN on nine mostly stiff crystals without moments, the gap's dE/d ln V was on average 1.0 eV from the measured one and its dE/dP 7 meV per GPa, though a soft crystal's error per GPa can be many times that, and those tests say nothing of a magnet's slopes."}, "notes": ["The remaining notes are on the crystal's structure and ground state.", "r²SCAN+U can choose the wrong magnetic order, or give one to a crystal that really has none."], "caution": "Some of these results are doubtful; see the notes after them.", "structure": {"cell": {"a": 5.018, "b": 5.139, "c": 5.425, "alpha": 63.25, "beta": 89.66, "gamma": 61.3}, "sites": [["Rh", "1a", 0, 0, 0], ["Ti", "1f", 0.5, 0, 0.5], ["F", "2i", 0.1335, 0.134, 0.254], ["F", "2i", 0.2525, 0.1405, 0.7342], ["F", "2i", 0.4251, 0.437, 0.28]], "relaxed_in": "r²SCAN+U (U = 1.4 eV on Ti)", "starting_structure": "a calculated one from the Alexandria database"}, "values": {"gap_slope_with_pressure_meV_per_GPa": -35.1, "gap_slope_with_log_volume_eV": 0.77, "least_direct_gap_slope_with_log_volume_eV": 0.8, "log_moment_slope_with_log_volume": 0.12, "hydrostatic_bulk_modulus_GPa": 22.0}, "ground_state": {"method": "r²SCAN+U", "program": "dft", "energy_above_hull_meV_per_atom": 65, "band_gap_eV": 1.01, "magnetic_order": "antiferromagnetic"}, "notes_on_the_results": {"notes": ["With 2% less and more volume (steps of 0.02 in ln V), and the shape and atoms relaxed, in the same magnetic order, the pressure changes by +0.49 and −0.39 GPa, which is a bulk modulus of 22.0 GPa. Each 1% of volume changes a by 0.44%, b by 0.61% and c by 0.12%, and the angles too.", "The r²SCAN+U gap changes by −18 meV when squeezed and by +12 meV when stretched, so dE/d ln V is 0.77 eV and dE/dP is −35.1 meV per GPa.", "The least direct gap changes by −19 meV when squeezed and by +12 meV when stretched, so its dE/d ln V is 0.80 eV and its dE/dP is −36.3 meV per GPa. The two sides differ, so that slope is rough.", "The integral of the spin density's size, which is 0.13 μB per atom, changes by −0.25% when squeezed and by +0.22% when stretched, so d ln m/d ln V is 0.12.", "A slope of under 1 eV in the volume is within the method's error, so even its sign is unsure.", "The remaining notes are on the crystal's structure and ground state.", "The crystal has moments on Rh, which has no U, and in our tests on such compounds the gap in r²SCAN+U was typically a third of HSE06's.", "The ground state leaves out spin–orbit coupling, which is strong on Rh, and can change or remove the moments, and with them the order and any gap."]}, "run_times": {"this_property": ["r²SCAN+U relaxation in a fixed cell, 11 runs (16 atoms, 196 k-points, spin-polarised): from 29 s (2 steps) to 4.7 min (6 steps) on 16 vCPUs, summing to 19 min.", "r²SCAN+U single point with band energies, 3 runs (16 atoms, 196 k-points, bands at 89 k-points, spin-polarised): 32 to 42 s each on 16 vCPUs (Intel Xeon), summing to 1.8 min.", "Together these used 5.6 vCPU-hours."]}}